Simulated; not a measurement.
{"formula": "CuAsO4", "space_group": "C2/m", "property": "spin–orbit splittings at the band edges", "method": {"name": "r²SCAN with spin–orbit coupling", "program": "dft", "known_error": "In our tests on 11 semiconductors with no atom heavier than tellurium, r²SCAN's split-off energies were typically 5% under the measured ones (in Carrier and Wei, arXiv:cond-mat/0403409), while its gaps are usually too narrow, and its spin splittings have had only one test against measurement (Sakano et al., arXiv:1205.3005)."}, "notes": ["The bands, and so the gap, were made self-consistent with spin–orbit coupling, with no atom moved.", "The crystal has an inversion, which with time reversal keeps every level twofold, so no band's spins are split.", "Coordinates of k are in the reciprocal axes of the conventional cell.", "The remaining notes are on the crystal's structure and ground state.", "In our tests on oxides and fluorides of Cu or Ag that is beyond divalent, the gap in r²SCAN+rVV10 was typically 45 to 65% narrower than HSE06's, which may itself be too wide."], "caution": "The crystal's structure or ground state is in some doubt; see the notes after the results.", "values": {"r²SCAN_gap_without_the_coupling_eV": 0.83, "r²SCAN_gap_with_the_coupling_eV": 0.83, "valence_top_at": "zone-boundary point k = (1, 0, 0)", "conduction_bottom_at": "near k = (0.02, 0.27, 0.5)", "valence_spin_splitting_meV": 0, "valence_spin_splitting_coefficient_α_eV_Å": 0, "conduction_spin_splitting_meV": 0, "conduction_spin_splitting_coefficient_α_eV_Å": 0}, "structure": {"cell": {"a": 9.308, "b": 2.714, "c": 5.533, "beta": 89.29}, "sites": [["Cu", "2a", 0, 0, 0], ["As", "2d", 0, 0.5, 0.5], ["O", "4i", 0.1202, 0, 0.5816], ["O", "4i", 0.4219, 0, 0.8221]], "relaxed_in": "r²SCAN+rVV10", "starting_structure": "a calculated one from the Alexandria database"}, "ground_state": {"method": "r²SCAN+rVV10", "program": "dft", "energy_above_hull_meV_per_atom": 129, "magnetic_order": "none"}, "notes_on_the_results": {"notes": ["Without the coupling, neither edge is a threefold level that lies clear of the other bands, so no split-off energy is given.", "The remaining notes are on the crystal's structure and ground state.", "Another structure of this formula, one built by analogy with a form of AuAsO₄, in space group C2/c, lies 50 meV per atom below the crystal."]}, "run_times": {"this_property": ["r²SCAN single point, 2 runs (6 atoms): 6 s (144 k-points) and 10 s (540 k-points) on 4 vCPUs (AMD EPYC).", "r²SCAN single point with band energies (6 atoms, 384 k-points, bands at 452 k-points): 4 s on 16 vCPUs (AMD EPYC).", "r²SCAN single point with band energies, 2 runs (6 atoms, 384 k-points, bands at 14 k-points): 7 to 8 s each on 4 vCPUs (AMD EPYC).", "r²SCAN+SOC single point with band energies (6 atoms, 240 k-points, with a search for the band edges over many further k-points): 11 s on 16 vCPUs (AMD EPYC).", "Together these used 6.1 vCPU-minutes."]}}